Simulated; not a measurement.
{"series": "Sc on Mg's site in different crystals", "what_changes": "the host, in order of its band gap", "about": "These values are gathered from the members' own records, and the series may have further members that aren't given here. A pair of members is compared in the methods that have both. The methods disagree on it if two put it in opposite orders, each by more than any stated margin, and it's otherwise too close to tell if one is within that margin. Signs are counted likewise. A percentage is null where the mean size is within the margin. Agreement between methods doesn't show that they're right.", "quantities": [{"quantity": "the donor level, at which it stops being positive, in eV below the conduction-band bottom", "methods_and_checks": ["Each member is one guest atom in a supercell at one k-point, corrected for the cell's size, and usually by a larger cell in r²SCAN, which in narrow gaps has four. With VASP its structures were searched for in PBEsol and relaxed in r²SCAN, with rVV10 where that is named. The hybrids HSE06 and DD-RSH-CAM, in our DFT code, start mainly from those and from each other's, and r²SCAN's levels are set against HSE06's band edges, so the three aren't independent. Spin–orbit coupling is left out. Where an element has several sites, members may be on different ones. A value that isn't settled is left out, and the members' own records have further doubts. On 104 measured levels r²SCAN was 14% of the gap off on average, which passed our mark. It missed on 3d metals on a site and in Ge. On 105 measured levels HSE06 was 13% of the gap off on average, which passed our mark. It missed on 3d metals on a site, on interstitials and in Ge. On 98 measured levels DD-RSH-CAM was 16% of the gap off on average, which passed our mark. It missed on 3d metals on a site, on interstitials, in Ge, on single acceptors, on interstitial hydrogen and on 3d metals. The tests of the method as it's run here weren't blind: the calculation, and our rules for which values count, were refined after results on those cases had been seen, though nothing was fitted to them. In earlier blind tests against measurement, all three passed our mark on hydrogen and missed it on single donors, and r²SCAN passed it on 3d metals and missed it on single acceptors. A level in the gap is never negative, so the tally of signs says nothing here."], "members": [{"member": "MgZn7Se8 (F-43m)", "note": "A hydrogen-like model gives it in HSE06. It rests on a trapped carrier's orbital in r²SCAN.", "r²SCAN": 0.08, "HSE06": 0.02, "DD-RSH-CAM": 0.17}, {"member": "MgZn3Se4 (P-43m)", "note": "A hydrogen-like model gives it in HSE06. It rests on a trapped carrier's orbital in r²SCAN.", "r²SCAN": 0.22, "HSE06": 0.03, "DD-RSH-CAM": 0.24}, {"member": "Mg3CdTe4 (P-43m)", "note": "It rests on a trapped carrier's orbital in r²SCAN+rVV10.", "r²SCAN+rVV10": 0.82, "HSE06": 0.61, "DD-RSH-CAM": 0.92}, {"member": "MgZnSe2 (P-4m2)", "note": "It rests on a trapped carrier's orbital in r²SCAN+rVV10. It isn't settled in HSE06.", "r²SCAN+rVV10": 0.47, "DD-RSH-CAM": 0.46}, {"member": "MgZnO2 (Pmc2_1)", "note": "A hydrogen-like model gives it in each method.", "r²SCAN": 0.08, "HSE06": 0.08, "DD-RSH-CAM": 0.08}, {"member": "MgO (Fm-3m)", "note": "It isn't settled in r²SCAN.", "HSE06": 0.27, "DD-RSH-CAM": 0.81}, {"member": "MgAl2O4 (Fd-3m)", "note": "It isn't settled in r²SCAN.", "HSE06": 0.37, "DD-RSH-CAM": 1.04}, {"member": "MgF2 (P4_2/mnm)", "r²SCAN": 1.78, "HSE06": 1.74, "DD-RSH-CAM": 3.25}], "agreement": {"margin": 0.05, "all methods": {"on_each_member's_sign": {"agree": 6, "disagree": 0, "too_close_to_tell": 2}, "on_each_pair's_order": {"agree": 18, "disagree": 2, "too_close_to_tell": 2}}, "HSE06 against DD-RSH-CAM": {"on_each_member's_sign": {"agree": 5, "disagree": 0, "too_close_to_tell": 2}, "on_each_pair's_order": {"agree": 17, "disagree": 2, "too_close_to_tell": 2}, "mean_difference": -0.484, "mean_absolute_difference_as_percent_of_the_mean_size": 52.1, "mean_absolute_difference_in_changes_between_members_as_percent_of_their_mean_size": 49.5}, "r²SCAN against DD-RSH-CAM": {"on_each_member's_sign": {"agree": 4, "disagree": 0}, "on_each_pair's_order": {"agree": 5, "disagree": 0, "too_close_to_tell": 1}, "mean_difference": -0.395, "mean_absolute_difference_as_percent_of_the_mean_size": 42.2, "mean_absolute_difference_in_changes_between_members_as_percent_of_their_mean_size": 46.8}, "r²SCAN+rVV10 against DD-RSH-CAM": {"on_each_member's_sign": {"agree": 2, "disagree": 0}, "on_each_pair's_order": {"agree": 1, "disagree": 0}, "mean_difference": -0.045, "mean_absolute_difference_as_percent_of_the_mean_size": 8.0, "mean_absolute_difference_in_changes_between_members_as_percent_of_their_mean_size": 23.9}}}, {"quantity": "formation energy from the elements at 0 K, with the Fermi level in mid-gap, in eV", "methods_and_checks": ["The guest comes from its element at 0 K, and any atom that it replaces returns to its own, so no compound limits their chemical potentials. The Fermi level is in the middle of HSE06's gap, and each method has its own lowest charge there. The elements have r²SCAN's structures and magnetic orders in each method, but for weak moments and moves worth under 0.05 eV, and any change that r²SCAN found in a larger supercell is added in each. Unless it's noted otherwise, the r²SCAN and rev-vdW-DF2 values are VASP's, shifted by our DFT code's difference from it on single points in r²SCAN. The HSE06 value comes from the same code and supercells as its levels, with no dispersion forces. The rev-vdW-DF2 value comes from single points in VASP on r²SCAN's structures and spins, at each charge within 0.5 eV of the lowest in r²SCAN. HSE06's and rev-vdW-DF2's formation energies haven't been checked against measurements."], "members": [{"member": "MgZn7Se8 (F-43m)", "note": "HSE06's value rests on elemental Sc, and a hybrid is poorly suited to a metal with partly filled d bands.", "r²SCAN": -0.68, "HSE06": -0.79, "rev-vdW-DF2": -0.51}, {"member": "MgZn3Se4 (P-43m)", "note": "HSE06's value rests on elemental Sc, and a hybrid is poorly suited to a metal with partly filled d bands.", "r²SCAN": -0.71, "HSE06": -0.82, "rev-vdW-DF2": -0.56}, {"member": "Mg3CdTe4 (P-43m)", "note": "HSE06's value rests on elemental Sc, and a hybrid is poorly suited to a metal with partly filled d bands.", "r²SCAN+rVV10": -0.32, "HSE06": -0.37, "rev-vdW-DF2": -0.17}, {"member": "MgZnSe2 (P-4m2)", "note": "HSE06's value rests on elemental Sc, and a hybrid is poorly suited to a metal with partly filled d bands.", "r²SCAN+rVV10": -0.74, "HSE06": -0.85, "rev-vdW-DF2": -0.59}, {"member": "MgZnO2 (Pmc2_1)", "note": "HSE06's value rests on elemental Sc, and a hybrid is poorly suited to a metal with partly filled d bands.", "r²SCAN": -2.78, "HSE06": -2.95, "rev-vdW-DF2": -2.64}, {"member": "MgO (Fm-3m)", "note": "HSE06's value rests on elemental Sc, and a hybrid is poorly suited to a metal with partly filled d bands.", "r²SCAN": -1.67, "HSE06": -1.83, "rev-vdW-DF2": -1.55}, {"member": "MgAl2O4 (Fd-3m)", "note": "HSE06's value rests on elemental Sc, and a hybrid is poorly suited to a metal with partly filled d bands.", "r²SCAN": -1.3, "HSE06": -1.45, "rev-vdW-DF2": -1.18}, {"member": "MgF2 (P4_2/mnm)", "note": "HSE06's value rests on elemental Sc, and a hybrid is poorly suited to a metal with partly filled d bands.", "r²SCAN": -1.8, "HSE06": -2.02, "rev-vdW-DF2": -1.62}], "agreement": {"margin": 0.1, "all methods": {"on_each_member's_sign": {"agree": 8, "disagree": 0}, "on_each_pair's_order": {"agree": 24, "disagree": 0, "too_close_to_tell": 4}}, "rev-vdW-DF2 against HSE06": {"on_each_member's_sign": {"agree": 8, "disagree": 0}, "on_each_pair's_order": {"agree": 24, "disagree": 0, "too_close_to_tell": 4}, "mean_difference": 0.282, "mean_absolute_difference_as_percent_of_the_mean_size": 20.4, "mean_absolute_difference_in_changes_between_members_as_percent_of_their_mean_size": 6.2}, "r²SCAN against HSE06": {"on_each_member's_sign": {"agree": 6, "disagree": 0}, "on_each_pair's_order": {"agree": 14, "disagree": 0, "too_close_to_tell": 1}, "mean_difference": 0.153, "mean_absolute_difference_as_percent_of_the_mean_size": 9.3, "mean_absolute_difference_in_changes_between_members_as_percent_of_their_mean_size": 5.0}, "r²SCAN+rVV10 against HSE06": {"on_each_member's_sign": {"agree": 2, "disagree": 0}, "on_each_pair's_order": {"agree": 1, "disagree": 0}, "mean_difference": 0.08, "mean_absolute_difference_as_percent_of_the_mean_size": 13.1, "mean_absolute_difference_in_changes_between_members_as_percent_of_their_mean_size": 12.5}}}]}